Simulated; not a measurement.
{"formula": "SrRu4B4", "space_group": "P4_2/n", "property": "orbital make-up of the electronic states", "method": {"name": "r²SCAN, with Löwdin's projections of the states", "program": "our DFT code", "known_error": "In our tests on 61 crystals, our DFT code and VASP agreed within 0.05 eV on a centre and 1 point on a share nine times in ten, but another choice of orbitals often changes a share by 10 to 60% of itself, and typically moves a centre by 0.1 eV, or by 0.3 for an early metal's d and 0.7 for a metal's p."}, "notes": ["Our DFT code projects the states on free atoms' orbitals, made orthogonal by Löwdin's method, and our own script averages over energy, so counts and shares are approximate.", "A shell's centre is the mean energy of the middle 80% of its filled states, over all its element's atoms, and its marks are the means around their 10% and 90% points. Its count includes its share of the bonds, so a formally empty shell has one too.", "Energies are from the Fermi level, and states are counted down to −12 eV, or −17 for B 2p. A shell may have gaps between its marks, so its centre is a mean and needn't be a level. Weight in a distant band can pull a mark far out, and the centre too.", "Densities of states are of both spins, and are converged to about 5%, except beside narrow peaks and in dips. Those at the Fermi level are averaged over about 0.1 eV, so beside a steep edge they take in its tail.", "The rest of the states lies in shells that aren't named, such as most elements' outer s, or in no orbital, as between the atoms. Most metals' empty p shells aren't projected on, so their neighbours' counts and shares take in part of that weight.", "The empty d shell of Sr is projected on for the shares, and not for the counts.", "The d shell of Sr is wide enough to take in part of the neighbours' states, so its weight at the Fermi level can be too high."], "values": {"filled_shells": {"Ru 4d": {"electrons_per_atom": 7.2, "centre_eV": -2.97, "lower_mark_eV": -6.0, "upper_mark_eV": -0.7}, "B 2p": {"electrons_per_atom": 2.4, "centre_eV": -4.0, "lower_mark_eV": -7.2, "upper_mark_eV": -1.3}}, "states_at_the_fermi_level_per_eV_per_atom": 0.78, "mean_states_per_eV_per_atom_in_ranges_from_the_fermi_level": {"−1.5 to 0 eV": 0.67, "−0.3 to 0 eV": 0.68, "0 to 0.3 eV": 0.68, "0 to 1.5 eV": 0.35}, "shares_at_the_fermi_level_percent": {"Ru 4d": 78, "B 2p": 12, "Sr 4d": 4, "the rest": 6}, "states_at_the_fermi_level_per_eV_per_atom_of_its_element": {"Sr 4d": 0.31, "Ru 4d": 1.36, "B 2p": 0.21}}, "structure": {"origin_choice": 2, "cell": {"a": 7.541, "c": 4.006}, "sites": [["Sr", "2a", 0.25, 0.25, 0.25], ["Ru", "8g", 0.1061, 0.6415, 0.1398], ["B", "8g", 0.0413, 0.9173, 0.1409]], "relaxed_in": "r²SCAN", "starting_structure": "a calculated one from the Alexandria database"}, "ground_state": {"method": "r²SCAN", "program": "our DFT code", "energy_above_hull_meV_per_atom": 32, "magnetic_order": "none"}, "notes_on_the_results": {"notes": ["Within 1.5 eV of the Fermi level the density of states, per eV and atom and averaged over about 0.1 eV, is highest (0.87) at the lower end of that range. Within 1.5 eV of the Fermi level it is lowest (0.086) at +0.45 eV."]}, "run_times": {"this_property": ["Our DFT code, r²SCAN single point with density of states, 2 runs (18 atoms, 225 k-points, 1,296-point k-mesh for the density of states): 35 to 37 s each on 16 vCPUs (AMD EPYC).", "Of these, the runs added for the analysis of the shells (methods run: r²SCAN) used 9.3 vCPU-minutes.", "Of these, the runs added for the analysis of the Fermi level (methods run: r²SCAN) used 9.9 vCPU-minutes.", "A calculation may also rest on runs that weren't added for it."]}}